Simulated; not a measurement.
{"formula": "RhTi6S12", "space_group": "C2/m", "property": "relaxed structure and formation energy", "method": {"name": "r²SCAN", "program": "dft", "known_error": "On compounds other than oxides and halides in our tests, it missed measured formation enthalpies by 0.06 eV per atom and volumes by 1.6% on average. Its competing phases and elements may have used any of our builds. Put on one zero, their energies agreed within 0.13 meV per atom in nine of ten, but about one magnetic run in fifty ended in another state."}, "notes": ["A learned potential took the relaxation's first steps, and DFT finished it. No distortion of lower symmetry was looked for, except any that an order of spins or orbitals brings, so the crystal may be unstable against one.", "The hull is built from a list of measured and predicted phases of these elements, in the same method. Most of those were relaxed by a learned potential and then loosely by DFT, which in a few left the potential's cell as it was.", "In our tests the cohesive energies of 22 transition metals missed by 0.4 eV per atom on average, and a compound carries its elements' errors in proportion.", "The states at the Fermi level are averaged over about 0.1 eV.", "A label such as Ti1 counts that element's sites, in the structure's order.", "The formation energy is relative to fcc Rh, ω-Ti (lower in r²SCAN than its usual form) and orthorhombic S₈.", "Our list of phases has no other structure of this formula, so none was compared."], "values": {"formation_energy_eV_per_atom": -1.451, "energy_above_hull_meV_per_atom": 1, "cohesive_energy_eV_per_atom": 5.08, "band_gap_eV": 0.0, "states_at_fermi_level_per_eV_per_atom": 0.29, "unenhanced_sommerfeld_coefficient_mJ_per_K2_per_mol_of_atoms": 0.69, "density_g_per_cm3": 3.71, "volume_Å3_per_atom": 18.24, "magnetic_order": "none", "dimensions_of_bonding": 3, "is_polar": false, "nearest_neighbours_Å": {"Ti–S": 2.39, "Rh–S": 2.43}, "neighbours": {"Rh": "6 S at 2.43 Å and 2 Ti at 2.97 Å [RhS₆ octahedron]", "Ti1": "6 S (3 at 2.39, 2 at 2.47 and 1 at 2.48 Å) and 1 Rh at 2.97 Å [TiS₆ octahedron, angles 86 to 93°]", "Ti2": "6 S at 2.41 to 2.45 Å [TiS₆ octahedron]", "S1 and S4": "1 Rh at 2.43 Å and 3 Ti at 2.44 to 2.48 Å", "S2 and S3": "3 Ti at 2.39 to 2.42 Å"}, "shortest_distances_of_other_pairs_Å": {"Ti–Ti": 3.37}, "lowest_mixture_of_other_formulas": [{"formula": "RhTi5S10", "space_group": "P-1", "share_of_atoms": 0.842, "formation_energy_eV_per_atom": -1.444, "structure_is_by_analogy": true}, {"formula": "TiS2", "space_group": "P-3m1", "share_of_atoms": 0.158, "formation_energy_eV_per_atom": -1.498, "structure_is_from": "the Materials Project"}], "energy_above_that_mixture_meV_per_atom": 1}, "structure": {"cell": {"a": 12.867, "b": 10.227, "c": 5.914, "beta": 117.04}, "sites": [["Rh", "2a", 0, 0, 0], ["Ti", "4i", 0.2595, 0, 0.2605], ["Ti", "8j", 0.2498, 0.1666, 0.7454], ["S", "4i", 0.1248, 0, 0.4546], ["S", "4i", 0.3733, 0, 0.0337], ["S", "8j", 0.1245, 0.3316, 0.4573], ["S", "8j", 0.1275, 0.1652, 0.9639]], "relaxed_in": "r²SCAN", "before_relaxation": {"source": "a guess, made by putting other elements into another crystal's structure, and relaxing or resizing it with learned potentials", "space_group": "C2/m", "cell": {"a": 12.907, "b": 10.221, "c": 5.918, "beta": 116.82}, "sites": [["Rh", "2a", 0, 0, 0], ["Ti", "4i", 0.2568, 0, 0.2483], ["Ti", "8j", 0.25, 0.1667, 0.7381], ["S", "4i", 0.1231, 0, 0.4515], ["S", "4i", 0.3719, 0, 0.0296], ["S", "8j", 0.125, 0.333, 0.4606], ["S", "8j", 0.1266, 0.1659, 0.9615]]}}, "notes_on_the_results": {"notes": ["Through its 6 S, Rh shares faces with 2 Ti, and corners with 12 Ti. Through its 6 S, Ti1 shares a face with 1 Rh, and edges with 6 Ti. Through its 6 S, Ti2 shares edges with 6 Ti, and corners with 3 Rh.", "The relaxed crystal is itself among the listed phases, one built by analogy with a form of AgTi₆S₁₂.", "No lower state came from starting with parallel or opposed spins."]}, "run_times": {"relaxation_and_ground_state": ["The learned potential PET-MAD, first guess at the structure, which DFT may not use (19 atoms): 16 s on 4 vCPUs (AMD EPYC).", "r²SCAN single point (19 atoms, 30 k-points, spin-polarised): 24 s on 4 vCPUs (AMD EPYC).", "r²SCAN single point, 11 runs: from 7 s (19 atoms, 96 k-points, light settings) to 33 s (19 atoms, 704 k-points) on 16 vCPUs (AMD EPYC), summing to 3.4 min.", "r²SCAN relaxation (19 atoms, 120 k-points, 6 steps): 23 s on 16 vCPUs (AMD EPYC).", "r²SCAN single point with band energies (19 atoms, 147 k-points, bands at 187 k-points): 22 s on 16 vCPUs (AMD EPYC).", "Together these used 68 vCPU-minutes."]}}